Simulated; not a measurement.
{"formula": "Fe3CrSn2(PO4)6", "space_group": "R3", "property": "effective masses", "method": {"name": "r²SCAN+U without spin–orbit coupling or phonons, as the bare bands' conductivity masses, averaged over each edge's carriers at 300 K", "program": "The DFT code and BoltzTraP2 26.3.1"}, "notes": ["A carrier's mass is the harmonic mean over directions.", "The distance to the next band is the least at one k-point, among the states within 0.1 eV of the edge.", "A density-of-states mass is that of one band with both spins which would hold as many carriers.", "Spin–orbit coupling on its heavy atoms can change the masses markedly.", "The moments are held in their order, which a real crystal may have lost at 300 K. Another order, even of nearly the same energy, can halve or double a heavy mass.", "Values are capped at 50 mₑ. A heavier mass is only rough, and the interpolation's noise can make it far too light.", "These masses can depend strongly on the U, and with the same U two codes differed by a quarter in one of our tests. Real carriers in such a crystal may hop as small polarons, which are left out.", "Coordinates of k are in the reciprocal axes of the conventional cell.", "The remaining notes are on the crystal's structure and ground state.", "In our tests on oxides, the gap in r²SCAN with a U missed measured ones by 0.5 eV on average, and was about as often too wide as too narrow.", "r²SCAN+U can choose the wrong magnetic order, or give one to a crystal that really has none."], "caution": "Some of these results are doubtful; see the notes after them.", "values": {"electron_mass_mₑ": 46, "electron_masses_by_direction_mₑ": {"in the ab plane": 33, "along c": "over 50"}, "electron_density_of_states_mass_mₑ": 14, "effective_density_of_conduction_states_at_300_K_per_cm3": 1.4e+21, "conduction_bottom_at": "zone-boundary point k = (0.5, 0, 0.5)", "distance_to_the_next_conduction_band_of_its_spin_eV": 0.01, "distance_to_the_conduction_bottom_of_the_other_spin_eV": 0.46, "hole_mass_mₑ": 7.4, "hole_masses_by_direction_mₑ": {"in the ab plane": 17, "along c": 3.5}, "hole_density_of_states_mass_mₑ": 6.0, "effective_density_of_valence_states_at_300_K_per_cm3": 3.7e+20, "valence_top_at": "zone-boundary point k = (0, 0, 1.5)", "distance_to_the_next_valence_band_of_its_spin_eV": 0.79, "distance_to_the_valence_top_of_the_other_spin_eV": 0.06}, "structure": {"cell": {"a": 8.603, "c": 21.313}, "sites": [["Fe", "3a", 0, 0, 0], ["Fe", "3a", 0, 0, 0.2033], ["Fe", "3a", 0, 0, 0.5064], ["Cr", "3a", 0, 0, 0.712], ["Sn", "3a", 0, 0, 0.3549], ["Sn", "3a", 0, 0, 0.8558], ["P", "9b", 0.0382, 0.6613, 0.7669], ["P", "9b", 0.0469, 0.3737, 0.2761], ["O", "9b", -0.0103, 0.1922, 0.5482], ["O", "9b", 0.0025, 0.8067, 0.0422], ["O", "9b", 0.0002, 0.8166, 0.7699], ["O", "9b", 0.0382, 0.1847, 0.2819], ["O", "9b", 0.1325, 0.6615, 0.8278], ["O", "9b", 0.1422, 0.4742, 0.3341], ["O", "9b", 0.1485, 0.4799, 0.6056], ["O", "9b", 0.1857, 0.7025, 0.095]], "relaxed_in": "r²SCAN+U (U = 2.5 eV on Fe and 1 eV on Cr)", "starting_structure": "a calculated one from the Materials Project"}, "ground_state": {"method": "r²SCAN+U", "program": "dft", "energy_above_hull_meV_per_atom": 88, "magnetic_order": "ferrimagnetic"}, "notes_on_the_results": {"notes": ["Electrons, whose edge lies at the zone-boundary point k = (0.5, 0, 0.5): 33.4 mₑ in the ab plane and 170 along c, with a harmonic mean of 45.5. Their density-of-states mass, that of one band with both spins which would hold as many carriers as all their valleys do, is 14.3 mₑ. At the edge's own wavevector, the next band of its spin lies 0.07 eV higher. Among the states within 0.1 eV of the edge, that vertical distance falls to about 0.01 eV. The other spin's edge lies about 0.46 eV higher.", "HSE06 puts the conduction bottom near k = (0.4, 0.24, 0.29), so the electrons' masses may differ from these.", "The gap of these bands, 0.87 eV, is well under HSE06's, 1.66, but HSE06 can overstate the gaps of such compounds, so either may be the nearer."], "on_the_method": {"known_error": "We have no test on magnets or on bands as narrow as its electrons' and holes', whose masses depend strongly on the functional and the U, and whose real carriers often hop as small polarons."}}, "run_times": {"this_property": ["r²SCAN+U single point with band energies, 6 runs (36 atoms, 128 k-points, spin-polarised): from 37 s (bands at 1 k-point) to 5.8 min (bands at 320 k-points) on 16 vCPUs, summing to 17 min.", "BoltzTraP2, band interpolation and Boltzmann transport (36 atoms, 10 bands, 204 irreducible k-points): 6 s on 4 vCPUs (Intel Xeon).", "Together these used 4.5 vCPU-hours."]}}